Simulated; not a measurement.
{"material": "amorphous Ti₀.₉P₀.₁O₂.₀₅ on GaN", "family": "amorphous insulators on GaN and silicon carbide", "design": {"channel": "GaN", "host": "Ti", "guest": "P", "share": 0.1, "nitrogen": 0}, "what": "one cell of amorphous Ti₀.₉P₀.₁O₂.₀₅", "formula": "Ti31O72P4", "method": "Quenched from the melt with the learned potential PET-MAD, which also gave the vibrations, and relaxed with its cell in r²SCAN (our DFT code). The gap with vibrations is from one snapshot, so its difference from the gap at rest is noisy. A gap is at Γ. It passes over one filled level for every 20 anions, and up to as many empty ones that are spread over fewer than ten atoms. The number of empty levels that are passed over is 0 in r²SCAN, 0 in HSE06, and in dielectric-dependent PBE0 0 at rest and 2 in the snapshot. So those four gaps may not all end on the same level. With no empty level passed over in each, and the same filled ones, the gaps would be 3.50, 4.72, 5.46 and 4.94 eV. Our DFT code is version 0.2.0, and VASP is version 6.6.1, in our patched build r10. PET-MAD gives forces in two ways, as the gradient of its energy and by a quicker direct prediction, which needn't agree with it. This cell was quenched with the gradient, and the glasses in the method's own check against measurements with the direct forces. The optical permittivity is from r²SCAN in VASP.", "check_against_measurements": {"summary": "Barriers for holes were compared with 18 photoemission values from three groups, mostly of simple oxides on GaN. A change of insulator within one group's values was 0.63 eV off, against 1.03 eV for predicting no change, but among the metal oxides alone it was hardly better than predicting no change. Barriers for electrons failed the same check (1.6 eV off, no better than no change), and oxynitrides, the interface's own dipole and the other properties are unchecked.", "properties": {"barrier for holes": {"bar": "missed, with an error in a change of 0.63 eV, where 0.5 was allowed and predicting no change gives 1.03", "least_change_taken_as_resolved": "0.65 eV"}}, "failed": {"barrier for electrons": "an error in a change of 1.63 eV, against a bar of 0.50 and 1.60 for predicting no change"}}, "known_limit": "Against 12 measured cases on GaN and SiC, ten of this method's conduction edges were within about 0.8 eV, as often high as low. MgO's was about 3 eV too low, and that of an oxide of Al and Ti 1.5 eV too high. So a change in the barrier for electrons between insulators was no better than predicting none.", "caveats": ["By our own rule, a cell is partly crystallised if its cations' strongest Bragg peak is over half a perfect crystal's. Glassy ones have 0.15 to 0.4 of it, and some lie between.", "The hybrid's gaps of these glasses can miss those of real films by about 2 eV either way. Silica's is 9.9 eV against a measured 8.9 (Afanas'ev and Stesmans, 2000), and MgO's barriers on GaN are 2.3 eV for holes and 0.1 for electrons, against a measured 1.2 and 2.8 (Supardan and colleagues, 2019)."], "quench_ps": 14.4, "partly_crystallised": false, "density_g_cm3": 3.03, "optical_permittivity_zz": 4.043, "gap_ev": {"r2scan": 3.496, "hse06": 4.721, "dielectric_dependent_pbe0": 5.463, "dielectric_dependent_pbe0_with_vibrations": 5.03}, "cations": {"P": {"anions_around": 4.0, "median_bond_angstrom": 1.535}, "Ti": {"anions_around": 5.129, "median_bond_angstrom": 1.885}}, "largest_force_left_ev_angstrom": 0.043, "structure_from_learned_potential": {"lattice_angstrom": [[11.59, 0.0, 0.0], [0.0, 11.59, 0.0], [0.0, 0.0, 11.59]], "sites_fractional": [["O", 0.1433, 0.2736, 0.0412], ["Ti", 0.7845, 0.3048, 0.3811], ["O", 0.3231, 0.5452, 0.2862], ["O", 0.9368, 0.3337, 0.4234], ["Ti", 0.1732, 0.8776, 0.7354], ["Ti", 0.6557, 0.4789, 0.796], ["Ti", 0.2774, 0.8507, 0.4704], ["Ti", 0.523, 0.1998, 0.4274], ["Ti", 0.3423, 0.1002, 0.6351], ["Ti", 0.7481, 0.1841, 0.8576], ["O", 0.7807, 0.599, 0.3479], ["O", 0.6446, 0.1692, 0.1232], ["O", 0.0448, 0.1105, 0.9297], ["O", 0.1775, 0.7152, 0.7477], ["O", 0.2854, 0.7034, 0.4269], ["O", 0.4279, 0.6811, 0.7227], ["O", 0.6296, 0.6386, 0.1287], ["Ti", 0.9929, 0.2596, 0.9744], ["O", 0.9825, 0.9878, 0.6625], ["O", 0.7478, 0.7605, 0.5388], ["O", 0.9803, 0.8228, 0.2326], ["O", 0.6115, 0.8502, 0.7163], ["O", 0.3034, 0.3101, 0.1832], ["Ti", 0.7637, 0.6023, 0.5267], ["O", 0.8032, 0.5372, 0.9014], ["O", 0.072, 0.137, 0.4782], ["O", 0.8217, 0.9274, 0.7898], ["O", 0.9986, 0.5903, 0.2684], ["O", 0.3638, 0.8898, 0.3362], ["O", 0.739, 0.3659, 0.242], ["O", 0.7246, 0.7913, 0.9527], ["O", 0.1111, 0.2346, 0.2498], ["Ti", 0.5566, 0.4541, 0.4487], ["Ti", 0.2996, 0.6134, 0.7835], ["Ti", 0.6698, 0.9011, 0.8515], ["O", 0.5167, 0.3146, 0.5447], ["O", 0.5014, 0.8857, 0.8957], ["O", 0.8562, 0.63, 0.1132], ["O", 0.1938, 0.3783, 0.4273], ["Ti", 0.3982, 0.3861, 0.6518], ["O", 0.7114, 0.4205, 0.4717], ["Ti", 0.2579, 0.5214, 0.4421], ["O", 0.3159, 0.2504, 0.6581], ["O", 0.1323, 0.4386, 0.1785], ["O", 0.9237, 0.6312, 0.5302], ["O", 0.2529, 0.049, 0.9497], ["O", 0.6545, 0.0628, 0.8763], ["Ti", 0.1147, 0.8875, 0.2272], ["P", 0.1737, 0.3142, 0.1628], ["O", 0.4655, 0.4509, 0.0843], ["O", 0.8397, 0.1952, 0.9891], ["Ti", 0.5229, 0.9204, 0.3111], ["Ti", 0.0512, 0.6625, 0.6116], ["O", 0.5897, 0.9542, 0.1611], ["O", 0.8422, 0.1364, 0.7374], ["Ti", 0.3504, 0.7203, 0.262], ["Ti", 0.9546, 0.51, 0.8646], ["O", 0.1176, 0.8215, 0.5735], ["Ti", 0.0762, 0.2723, 0.405], ["O", 0.5995, 0.6069, 0.4697], ["O", 0.2104, 0.0073, 0.6283], ["Ti", 0.0504, 0.9807, 0.507], ["Ti", 0.7288, 0.6476, 0.005], ["O", 0.7251, 0.5424, 0.6726], ["O", 0.9243, 0.9324, 0.4406], ["O", 0.7595, 0.8031, 0.3102], ["Ti", 0.7648, 0.8852, 0.4524], ["Ti", 0.9906, 0.509, 0.1334], ["O", 0.4788, 0.3256, 0.3369], ["O", 0.6971, 0.3278, 0.8318], ["P", 0.1264, 0.0123, 0.9624], ["O", 0.4628, 0.0851, 0.0441], ["O", 0.5131, 0.434, 0.7459], ["O", 0.4089, 0.6966, 0.1222], ["Ti", 0.4724, 0.5929, 0.0216], ["Ti", 0.6343, 0.6448, 0.298], ["O", 0.8503, 0.1846, 0.2641], ["P", 0.8543, 0.0096, 0.6909], ["Ti", 0.7912, 0.2523, 0.1488], ["Ti", 0.4559, 0.8313, 0.7221], ["O", 0.5467, 0.5115, 0.2921], ["O", 0.3881, 0.8709, 0.5813], ["O", 0.4225, 0.1009, 0.5023], ["O", 0.1076, 0.9761, 0.0886], ["Ti", 0.4066, 0.0108, 0.9049], ["O", 0.3934, 0.4881, 0.5159], ["O", 0.3142, 0.8889, 0.8005], ["Ti", 0.4151, 0.4236, 0.2275], ["O", 0.9936, 0.5898, 0.7428], ["O", 0.1512, 0.571, 0.5446], ["O", 0.6158, 0.9497, 0.4244], ["O", 0.0994, 0.9139, 0.8762], ["P", 0.5494, 0.0813, 0.1451], ["O", 0.3458, 0.5948, 0.9296], ["O", 0.5191, 0.7578, 0.3051], ["O", 0.4309, 0.0768, 0.7677], ["O", 0.9268, 0.3602, 0.0965], ["O", 0.1527, 0.9332, 0.3806], ["O", 0.2833, 0.4744, 0.7222], ["O", 0.5967, 0.5861, 0.9139], ["Ti", 0.8825, 0.6969, 0.256], ["O", 0.6766, 0.1938, 0.4235], ["O", 0.2127, 0.773, 0.2037], ["O", 0.7759, 0.9976, 0.5876], ["O", 0.4925, 0.0986, 0.2675], ["O", 0.0367, 0.5551, 0.9902], ["O", 0.9824, 0.3507, 0.8543]]}, "structure_after_r2scan": {"lattice_angstrom": [[11.724, -0.331, -0.177], [-0.331, 11.319, 0.164], [-0.177, 0.164, 11.409]], "sites_fractional": [["O", 0.1422, 0.2636, 0.0435], ["Ti", 0.7872, 0.3055, 0.3853], ["O", 0.3245, 0.5527, 0.2858], ["O", 0.9351, 0.3244, 0.4463], ["Ti", 0.1653, 0.8573, 0.7479], ["Ti", 0.652, 0.4779, 0.8075], ["Ti", 0.311, 0.8806, 0.4384], ["Ti", 0.5187, 0.1862, 0.4195], ["Ti", 0.3389, 0.08, 0.6314], ["Ti", 0.7413, 0.1825, 0.8745], ["O", 0.7696, 0.6127, 0.3462], ["O", 0.6471, 0.1897, 0.0984], ["O", 0.0525, 0.0999, 0.9163], ["O", 0.1665, 0.6918, 0.7451], ["O", 0.2987, 0.7235, 0.4217], ["O", 0.4177, 0.6804, 0.6991], ["O", 0.6319, 0.6537, 0.1264], ["Ti", 0.998, 0.2455, 0.9653], ["O", 0.9705, 0.0349, 0.6581], ["O", 0.7661, 0.7682, 0.547], ["O", 0.98, 0.7967, 0.2655], ["O", 0.6104, 0.8476, 0.7171], ["O", 0.2951, 0.3145, 0.1953], ["Ti", 0.7546, 0.6026, 0.5318], ["O", 0.8028, 0.5321, 0.9088], ["O", 0.0948, 0.1374, 0.4738], ["O", 0.8204, 0.9416, 0.7903], ["O", 0.0135, 0.54, 0.279], ["O", 0.3833, 0.9038, 0.3015], ["O", 0.7558, 0.3759, 0.2398], ["O", 0.7483, 0.789, 0.956], ["O", 0.0926, 0.2663, 0.2511], ["Ti", 0.5605, 0.447, 0.4521], ["Ti", 0.2966, 0.6028, 0.7686], ["Ti", 0.6724, 0.8937, 0.8559], ["O", 0.5145, 0.3044, 0.544], ["O", 0.5047, 0.8658, 0.901], ["O", 0.8681, 0.6161, 0.1288], ["O", 0.195, 0.39, 0.436], ["Ti", 0.3994, 0.3751, 0.6493], ["O", 0.717, 0.4264, 0.4718], ["Ti", 0.2682, 0.5359, 0.446], ["O", 0.3225, 0.2308, 0.6655], ["O", 0.1482, 0.458, 0.1378], ["O", 0.9329, 0.6367, 0.4826], ["O", 0.2526, 0.0273, 0.9546], ["O", 0.65, 0.0522, 0.8831], ["Ti", 0.1085, 0.8794, 0.2378], ["P", 0.1707, 0.328, 0.1581], ["O", 0.463, 0.4606, 0.086], ["O", 0.8503, 0.179, 0.9969], ["Ti", 0.5594, 0.9127, 0.3026], ["Ti", 0.045, 0.6605, 0.6007], ["O", 0.6137, 0.9671, 0.1474], ["O", 0.8266, 0.1589, 0.7439], ["Ti", 0.3501, 0.7245, 0.2484], ["Ti", 0.9444, 0.5059, 0.8523], ["O", 0.0645, 0.826, 0.6063], ["Ti", 0.0754, 0.2816, 0.4122], ["O", 0.6048, 0.6064, 0.4888], ["O", 0.1994, 0.9969, 0.6473], ["Ti", 0.0452, 0.9854, 0.522], ["Ti", 0.7467, 0.6442, 0.0161], ["O", 0.7257, 0.5381, 0.681], ["O", 0.9157, 0.9481, 0.4437], ["O", 0.7026, 0.8311, 0.319], ["Ti", 0.7575, 0.9019, 0.4654], ["Ti", 0.9926, 0.511, 0.1167], ["O", 0.4828, 0.3208, 0.3331], ["O", 0.6885, 0.3265, 0.8575], ["P", 0.1239, 0.9989, 0.9642], ["O", 0.4655, 0.0792, 0.0367], ["O", 0.5106, 0.4276, 0.7501], ["O", 0.4093, 0.711, 0.1076], ["Ti", 0.4749, 0.6044, 0.0136], ["Ti", 0.6336, 0.6651, 0.2867], ["O", 0.8415, 0.1821, 0.271], ["P", 0.8458, 0.035, 0.6934], ["Ti", 0.7988, 0.259, 0.1489], ["Ti", 0.4542, 0.8332, 0.7217], ["O", 0.5469, 0.5187, 0.2983], ["O", 0.3854, 0.8944, 0.5857], ["O", 0.3931, 0.0959, 0.4813], ["O", 0.0944, 0.9702, 0.0931], ["Ti", 0.4046, 0.9868, 0.9072], ["O", 0.4025, 0.4867, 0.5128], ["O", 0.3119, 0.8604, 0.8114], ["Ti", 0.4156, 0.4305, 0.2306], ["O", 0.9638, 0.578, 0.7132], ["O", 0.159, 0.5901, 0.538], ["O", 0.6028, 0.969, 0.4387], ["O", 0.091, 0.8926, 0.8842], ["P", 0.5607, 0.0884, 0.132], ["O", 0.3522, 0.5884, 0.9161], ["O", 0.5051, 0.7477, 0.3149], ["O", 0.4343, 0.0489, 0.7649], ["O", 0.9346, 0.3605, 0.0854], ["O", 0.1598, 0.9251, 0.3922], ["O", 0.2823, 0.4601, 0.7083], ["O", 0.6028, 0.5897, 0.9164], ["Ti", 0.9205, 0.6497, 0.3133], ["O", 0.673, 0.1986, 0.4294], ["O", 0.2038, 0.774, 0.2024], ["O", 0.7642, 0.0173, 0.5889], ["O", 0.5143, 0.1022, 0.257], ["O", 0.0303, 0.5701, 0.9673], ["O", 0.9802, 0.3468, 0.8476]]}, "run_times": ["r²SCAN and HSE06 on the channel's crystal in our DFT code (4 atoms): 11 s on 16 vCPUs (Intel Xeon).", "melt and quench of the insulator on the channel with PET-MAD, 10 runs (287 atoms): 786 to 1,757 s each on 16 vCPUs (AMD EPYC, Intel Xeon).", "r²SCAN relaxation of the stack in our DFT code, 10 runs (377 atoms): 444 to 1,062 s each on 16 vCPUs (AMD EPYC, Intel Xeon).", "melt, quench and vibrations of the glass with PET-MAD, on its energy's gradient, 6 runs (107 atoms): 3,587 to 3,817 s each on 4 vCPUs (AMD EPYC).", "r²SCAN relaxation of the glass in our DFT code, 6 runs (107 atoms): 147 to 732 s each on 16 vCPUs (AMD EPYC, Intel Xeon).", "levels of the glass in our DFT code, once with HSE06 and twice with dielectric-dependent PBE0, 6 runs (107 atoms): 307 to 681 s each on 16 vCPUs (AMD EPYC, Intel Xeon)."]}